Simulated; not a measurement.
{"formula": "Ca3MgZn8", "space_group": "R3m", "property": "plasma frequency and Fermi velocity", "method": {"name": "r²SCAN", "program": "The DFT code and BoltzTraP2 26.3.1", "known_error": "In our tests on 28 metals, its plasma frequencies missed the measured ones by 13% in the median and were mostly too high, most of all in the magnets Fe and FeSn, at 1.7 and 2.6 times the measured."}, "notes": ["BoltzTraP2 interpolated the bands from 663 irreducible k-points. The sums over the Fermi surface are at 300 K, without spin–orbit coupling. The plasma frequency is Drude's, unscreened. All electrons are taken to have one mean free path λ, which isn't calculated. Correlations that make electrons heavier are left out."], "structure": {"cell": {"a": 5.421, "c": 26.524}, "sites": [["Ca", "3a", 0, 0, 0], ["Ca", "3a", 0, 0, 0.1253], ["Ca", "3a", 0, 0, 0.5031], ["Mg", "3a", 0, 0, 0.6282], ["Zn", "3a", 0, 0, 0.3135], ["Zn", "3a", 0, 0, 0.8144], ["Zn", "9b", 0.166, 0.834, 0.8977], ["Zn", "9b", 0.1672, 0.8328, 0.3958]], "relaxed_in": "r²SCAN", "starting_structure": "a calculated one from the Alexandria database"}, "values": {"plasma_frequency_eV": 5.1, "rms_fermi_velocity_1e5_m_per_s": 6.88, "resistivity_times_mean_free_path_1e-16_ohm_m2": 14.0, "lowest_plasma_frequency_eV": 5.04, "highest_plasma_frequency_eV": 5.21, "resistivity_times_mean_free_path_along_best_axis_1e-16_ohm_m2": 14.0, "resistivity_times_mean_free_path_along_worst_axis_1e-16_ohm_m2": 14.0}, "ground_state": {"method": "r²SCAN", "program": "dft", "energy_above_hull_meV_per_atom": 40, "magnetic_order": "none"}, "notes_on_the_results": {"notes": ["The plasma frequency is 5.04 eV in the ab plane and 5.21 along c, with a root mean square of 5.10. On their own k-mesh, these sums have 0.39 states per eV and atom at the Fermi level."]}, "run_times": {"this_property": ["r²SCAN single point with band energies, 7 runs (12 atoms, 242 k-points): from 12 s (bands at 48 k-points) to 68 s (bands at 663 k-points) on 16 vCPUs (AMD EPYC), summing to 4.0 min.", "BoltzTraP2, band interpolation and Boltzmann transport, 4 runs (12 atoms, 8 bands): from 6 s (48 irreducible k-points) to 10 s (290 irreducible k-points) on 4 vCPUs (AMD EPYC), summing to 32 s.", "Together these used 66 vCPU-minutes."]}}